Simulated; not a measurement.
{"formula": "K2U3Te4O18", "space_group": "P-1", "property": "elastic stiffness", "method": {"name": "r²SCAN, from the stresses under strains of about 1% with the atoms relaxed, at 0 K", "program": "dft", "known_error": "In our tests of r²SCAN on semiconductors and insulators without moments, the bulk modulus was typically 6% from the measured one (167 crystals), and the shear modulus 4%, mostly too high (57)."}, "notes": ["The constants are the independent ones, in Voigt's notation, with x along a and y in the plane of a and b.", "The first three moduli are a polycrystal's, as Hill's means of Reuss's and Voigt's bounds, and they give the sound speeds and the Debye temperature. The hydrostatic bulk modulus is a single crystal's, in the limit of zero pressure. The minimum conductivity is Cahill's estimate of what vibrations alone would carry in the same solid fully disordered, at high temperature, and isn't the crystal's.", "An elastically stable crystal can still have unstable vibrations.", "The values leave out spin–orbit coupling.", "The remaining notes are on the crystal's structure and ground state.", "The measured crystal that matches it was made under high pressure, and may be only metastable at normal pressure.", "Where empty 5f levels set the gap, that in r²SCAN can be far narrower than a hybrid functional's, and we haven't tested it against measurement.", "With spin–orbit coupling a gap in r²SCAN is usually too narrow, so it needn't be nearer the real one than the gap without."], "structure": {"cell": {"a": 6.879, "b": 7.032, "c": 9.505, "alpha": 73.39, "beta": 80.78, "gamma": 81.97}, "sites": [["K", "2i", 0.4296, 0.2122, 0.1344], ["U", "1a", 0, 0, 0], ["U", "2i", 0.1269, 0.5413, 0.8037], ["Te", "2i", 0.2021, 0.1206, 0.5982], ["Te", "2i", 0.3279, 0.6949, 0.3739], ["O", "2i", 0.0097, 0.3045, 0.0166], ["O", "2i", 0.1071, 0.399, 0.2738], ["O", "2i", 0.104, 0.8785, 0.4001], ["O", "2i", 0.1343, 0.2149, 0.769], ["O", "2i", 0.2171, 0.8605, 0.7174], ["O", "2i", 0.2494, 0.9332, 0.0543], ["O", "2i", 0.3031, 0.5329, 0.5694], ["O", "2i", 0.3662, 0.477, 0.8733], ["O", "2i", 0.4899, 0.887, 0.3797]], "relaxed_in": "r²SCAN", "starting_structure": "a measured one from the Crystallography Open Database"}, "values": {"bulk_modulus_GPa": 42.5, "shear_modulus_GPa": 29.4, "young_modulus_GPa": 71.7, "poisson_ratio": 0.22, "elastically_stable": true, "elastic_constants_GPa": {"C11": 121, "C12": 13.2, "C13": 10.8, "C22": 117, "C23": 23.7, "C33": 74.5, "C44": 29.8, "C55": 19.8, "C66": 25.9, "C14": 1.5, "C15": -3.0, "C16": 2.9, "C24": -3.0, "C25": -2.5, "C26": 10.8, "C34": -14.3, "C35": -8.2, "C36": -2.2, "C45": -1.2, "C46": -4.2, "C56": 4.5}, "density_g_per_cm3": 6.1, "hydrostatic_bulk_modulus_GPa": 39.8, "bulk_modulus_bounds_GPa": [39.8, 45.3], "shear_modulus_bounds_GPa": [26.1, 32.7], "universal_anisotropy_index": 1.4, "bulk_over_shear_modulus": 1.45, "young_moduli_along_x_y_z_GPa": [117, 103, 58.5], "linear_compressibilities_along_x_y_z_per_TPa": [6.71, 5.8, 12.6], "longitudinal_sound_speed_km_per_s": 3.66, "transverse_sound_speed_km_per_s": 2.19, "mean_sound_speed_km_per_s": 2.43, "debye_temperature_K": 287, "minimum_lattice_thermal_conductivity_W_per_m_K": 0.7}, "ground_state": {"method": "r²SCAN", "program": "dft", "energy_above_hull_meV_per_atom": 0, "magnetic_order": "none"}, "run_times": {"this_property": ["r²SCAN relaxation in a fixed cell for the elastic constants, 13 runs (27 atoms, 48 k-points): from 28 s (7 steps) to 82 s (8 steps) on 16 vCPUs (AMD EPYC), summing to 11 min."]}}